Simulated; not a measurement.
{"formula": "LaRhO3", "space_group": "Pnma", "property": "an insulator's gap by self-consistent GW, with excitons in the screening", "method": {"name": "QSGW with the vertex, starting from the crystal as relaxed in r²SCAN", "program": "VASP 6.6.1; our DFT code", "as_run": ["QSGW with the vertex, by VASP on top of our DFT code's G₀W₀, on the structure that r²SCAN relaxed in our DFT code, without spin–orbit coupling or phonons. Starting from HSE06, the levels and orbitals are iterated in both G and the screening, first plainly and then with the attraction between electrons and holes in the screening."], "in_general": "Quasiparticle self-consistent GW, with a vertex that adds the attraction between electrons and holes to its screening, and so removes most of plain QSGW's excess. A like method missed measured gaps by 0.3 eV on average over 101 crystals (Großmann and colleagues, 2025). Spin–orbit coupling and phonons, which both narrow gaps, are left out. Our DFT code calculates the first step and VASP the further cycles. Our own scripts extrapolate the first step in plane waves and k-points, add the cycles' change, corrected for their coarse mesh, and interpolate onto denser bands.", "caveats": ["The vertex's step is from 4 k-points, with 72 filled bands and 34 empty ones. The numerical error is about ±0.56 eV, its largest part from the vertex's bands and cycles."]}, "notes": ["QSGW with the vertex, by VASP on top of our DFT code's G₀W₀, on the structure that r²SCAN relaxed in our DFT code, without spin–orbit coupling or phonons. Starting from HSE06, the levels and orbitals are iterated in both G and the screening, first plainly and then with the attraction between electrons and holes in the screening.", "The attraction between electrons and holes makes the electrons screen more strongly, and that is what narrows the gap."], "structure": {"cell": {"a": 5.751, "b": 7.904, "c": 5.516}, "sites": [["La", "4c", 0.0616, 0.25, 0.4843], ["Rh", "4a", 0, 0, 0], ["O", "4c", 0.4759, 0.25, 0.5966], ["O", "8d", 0.2004, 0.5493, 0.6951]], "relaxed_in": "r²SCAN", "starting_structure": "a measured one from the Crystallography Open Database"}, "values": {"band_gap_by_QSGW_with_the_vertex_in_eV": null, "least_direct_gap_by_QSGW_with_the_vertex_in_eV": null}, "notes_on_the_results": {"notes": ["Band gap by QSGW with the vertex: not settled. It is roughly 2.2 eV, but the error is too large to count it.", "Between the two edge states HSE06 gives a gap of 2.13 eV, one step of GW from it gives 2.46, QSGW gives 2.54 and QSGW with the vertex gives 2.18."]}, "run_times": {"this_calculation": ["Our DFT code, G₀W₀@HSE06 quasiparticle energies with their ground state (20 atoms, 32 k-points, 661 bands, 100 eV screening cutoff): 1.8 min on 16 vCPUs (AMD EPYC).", "Our DFT code, G₀W₀@HSE06 quasiparticle energies with their ground state (20 atoms, 64 k-points, 661 bands, 100 eV screening cutoff): 2.5 min on 60 vCPUs (AMD EPYC).", "Our DFT code, G₀W₀@r²SCAN quasiparticle energies with their ground state, 3 runs (20 atoms, 2 k-points): from 21 s (661 bands, 100 eV screening cutoff) to 65 s (1,299 bands, 165 eV screening cutoff) on 4 vCPUs (Intel Xeon), summing to 2.0 min.", "Our DFT code, G₀W₀@r²SCAN quasiparticle energies with their ground state (20 atoms, 2 k-points, 2,479 bands, 260 eV screening cutoff): 47 s on 16 vCPUs (AMD EPYC).", "Our DFT code, r²SCAN single point with band energies (20 atoms, 96 k-points, bands at 16 k-points): 14 s on 4 vCPUs (AMD EPYC)."]}}